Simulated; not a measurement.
{"formula": "Sr3C3Te", "space_group": "P-6m2", "property": "infrared spectrum", "method": {"name": "r²SCAN, from the harmonic vibrations at Γ and the Born charges", "program": "dft", "known_error": "In our tests of r²SCAN on 200 measured infrared and Raman lines of 41 crystals, half of the frequencies were within 1.6% and nine in ten within 7%, soft ones worst, but no intensity was compared with a measurement."}, "notes": ["By symmetry, the optical modes are 2A1′ + 2E″, seen in Raman spectra alone; 4A2″, seen in infrared spectra alone; and 4E′, seen in both Raman and infrared spectra.", "Only a few kinds of bond are examined in naming a mode's motion, so it may also stretch others.", "The lines are at their harmonic, transverse frequencies. Stability away from Γ wasn't calculated. Intensities are areas, averaged over directions and for a mole of the formula as it's written. A relative one has the largest as 100, and is null where symmetry forbids the line. Brackets give the direction of the field that is absorbed. Only the main shares of the kinetic energy are given.", "The values leave out spin–orbit coupling.", "The remaining notes are on the crystal's structure and ground state.", "The gap in r²SCAN is typically 20 to 30% too narrow, by our tests.", "With spin–orbit coupling a gap in r²SCAN is usually too narrow, so it needn't be nearer the real one than the gap without."], "values": {"infrared_active_lines": 8, "strongest_line_cm-1": 1680, "its_intensity_km_per_mol": 3618, "total_intensity_km_per_mol": 5947, "highest_polar_longitudinal_frequency_cm-1": 1728, "lines": [{"frequency_cm-1": 73, "symmetry": "E′ (⊥ c)", "relative_intensity": 1, "raman_active": true, "kinetic_energy": "Sr 60%, Te 23%, C 17%"}, {"frequency_cm-1": 76, "symmetry": "E″", "relative_intensity": null, "raman_active": true, "kinetic_energy": "Sr 99%"}, {"frequency_cm-1": 77, "symmetry": "A2″ (∥ c)", "relative_intensity": 3, "raman_active": false, "kinetic_energy": "Sr 66%, Te 29%"}, {"frequency_cm-1": 107, "symmetry": "E′ (⊥ c)", "relative_intensity": 9, "raman_active": true, "kinetic_energy": "Sr 52%, Te 47%"}, {"frequency_cm-1": 142, "symmetry": "A2″ (∥ c)", "relative_intensity": 8, "raman_active": false, "kinetic_energy": "Sr 71%, Te 28%"}, {"frequency_cm-1": 150, "symmetry": "E″", "relative_intensity": null, "raman_active": true, "kinetic_energy": "C 99%", "motion": "turns C₃ groups"}, {"frequency_cm-1": 163, "symmetry": "A1′", "relative_intensity": null, "raman_active": true, "kinetic_energy": "Sr 100%"}, {"frequency_cm-1": 170, "symmetry": "A2″ (∥ c)", "relative_intensity": 8, "raman_active": false, "kinetic_energy": "C 86%", "motion": "shifts C₃ groups"}, {"frequency_cm-1": 276, "symmetry": "E′ (⊥ c)", "relative_intensity": 34, "raman_active": true, "kinetic_energy": "C 75%, Sr 25%", "motion": "shifts C₃ groups"}, {"frequency_cm-1": 689, "symmetry": "E′ (⊥ c)", "relative_intensity": 0, "raman_active": true, "kinetic_energy": "C 98%", "motion": "bends C₃ groups"}, {"frequency_cm-1": 1122, "symmetry": "A1′", "relative_intensity": null, "raman_active": true, "kinetic_energy": "C 100%", "motion": "stretches C–C symmetrically"}, {"frequency_cm-1": 1680, "symmetry": "A2″ (∥ c)", "relative_intensity": 100, "raman_active": false, "kinetic_energy": "C 100%", "motion": "stretches C–C antisymmetrically"}]}, "structure": {"cell": {"a": 4.425, "c": 10.023}, "sites": [["Sr", "1a", 0, 0, 0], ["Sr", "2h", "1/3", "2/3", 0.2923], ["C", "1e", "2/3", "1/3", 0], ["C", "2i", "2/3", "1/3", 0.1332], ["Te", "1b", 0, 0, 0.5]], "relaxed_in": "r²SCAN", "starting_structure": "a calculated one from the Open Quantum Materials Database"}, "ground_state": {"method": "r²SCAN", "program": "dft", "energy_above_hull_meV_per_atom": 87, "magnetic_order": "none"}, "notes_on_the_results": {"notes": ["The Born charges, as means over directions and each element's atoms, are 2.31 for Sr, −1.49 for C and −2.46 for Te. A line's dipole needn't follow from the mean Born charges, since their principal values run from 1.19 to 2.97 for Sr and from −4.07 to 4.07 for C."]}, "run_times": {"this_property": ["r²SCAN DFPT Γ-point phonons, permittivity and Born charges with their ground state (7 atoms, 108 k-points, further k-points of its own for the field's response): 22 s on 16 vCPUs (Intel Xeon)."]}}